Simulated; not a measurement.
{"formula": "Rb2CuZnF6", "space_group": "Pmmm", "property": "magnetic ground state among collinear orders", "method": {"name": "r²SCAN+U (U = 3 eV on Cu)", "program": "dft", "known_error": "It can choose the wrong order, or give one to a crystal that really has none, and on three antiferromagnets of divalent Cu in our tests, r²SCAN with a U made the strongest coupling 1.3 to 1.9 times the measured one. Its competing phases and elements may have used any of our builds. Put on one zero, their energies agreed within 0.13 meV per atom in nine of ten, but about one magnetic run in fifty ended in another state."}, "notes": ["The moments are spins alone, and a site's is that within a sphere whose radius is about 0.4 of its atom's shortest bond.", "In our tests on five chlorides and bromides, the gap in r²SCAN with a U was up to 1.5 eV too narrow. We have tested no fluoride, whose gap may be several eV too narrow.", "With a U, an order of the d orbitals can distort a crystal far more than it really does."], "caution": "Some of these results are doubtful; see the notes after them.", "structure": {"cell": {"a": 3.977, "b": 4.139, "c": 8.364}, "sites": [["Rb", "2q", 0, 0, 0.2516], ["Cu", "1f", 0.5, 0.5, 0], ["Zn", "1h", 0.5, 0.5, 0.5], ["F", "1b", 0.5, 0, 0], ["F", "1d", 0.5, 0, 0.5], ["F", "1e", 0, 0.5, 0], ["F", "1g", 0, 0.5, 0.5], ["F", "2t", 0.5, 0.5, 0.2526]], "relaxed_in": "r²SCAN+U (U = 3 eV on Cu)", "starting_structure": "a calculated one, made by putting other elements into a structure from the Materials Project or the Crystallography Open Database and relaxing it with the learned potential PET-OMat"}, "values": {"magnetic_order": "antiferromagnetic", "kind_of_order_is_decided_in_this_method": true, "net_moment_μB_per_formula_unit": 0.0, "site_moments_μB": {"Cu": [0.82, -0.82]}, "list_of_orders": [{"order": "the ground state's order (spins opposed in all of the Cu–Cu pairs at 3.98 Å, all at 4.14 Å and all at 8.36 Å)", "energy_meV_per_magnetic_atom": -43}, {"order": "spins opposed in all of the Cu–Cu pairs at 3.98 Å, all at 4.14 Å and none at 8.36 Å", "energy_meV_per_magnetic_atom": -43}, {"order": "spins opposed in all of the Cu–Cu pairs at 3.98 Å, none at 4.14 Å and none at 8.36 Å", "energy_meV_per_magnetic_atom": -42}, {"order": "spins opposed in all of the Cu–Cu pairs at 3.98 Å, none at 4.14 Å and all at 8.36 Å", "energy_meV_per_magnetic_atom": -42}, {"order": "parallel spins", "energy_meV_per_magnetic_atom": 0}]}, "ground_state": {"method": "r²SCAN+U", "program": "dft", "energy_above_hull_meV_per_atom": 26}, "notes_on_the_results": {"notes": ["By their coarse meshes of k-points, the list's energies can be several meV off.", "The crystal's relaxation began in space group P4/mmm with 10 atoms in the primitive cell, and didn't keep that symmetry.", "Spins are opposed in all of the Cu–Cu pairs at 3.98 Å and in all at 4.14 Å. The spins form alternating (111) layers, 2.7 Å apart. The pairs that F bridges at over 140° are Cu–F–Cu at 3.98 Å (180°) and 4.14 Å (180°), all opposed.", "This is the lowest state found from nine collinear starts. The list's distances and energies, per Cu, are from rougher runs with fewer k-points, on the structure relaxed from parallel spins. With the two compared states relaxed and with the full k-points, this state lies 43 meV per Cu below parallel spins. The list leaves out further states, from −1.6 up.", "The electrons with a U may settle in several states, and this is the lowest that a search found in this cell. The orbitals with a U have less symmetry than the starting structure, and the atoms were free to follow."]}}